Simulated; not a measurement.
{"formula": "Ca2Rh3O8", "space_group": "C2/m", "property": "refractive index and optical absorption", "method": {"name": "r²SCAN by independent particles, moved to HSE06's gap, without excitons, local fields, phonons or spin–orbit coupling", "program": "dft", "known_error": "We have no test on magnets, and in our tests on 54 other crystals with direct gaps over 1.2 eV, it missed the refractive index measured below the gap by 3% on average."}, "notes": ["The onsets share the error of HSE06's gap. In our one test on a magnet of a 4d or 5d metal HSE06's gap was about 2 eV wider than the measured one, and in 44 magnetic insulators of 3d metals it missed by 0.7 eV on average.", "The remaining notes are on the crystal's structure and ground state.", "r²SCAN can choose the wrong magnetic order, or give one to a crystal that really has none."], "caution": "Some of these results are doubtful; see the notes after them.", "values": {"refractive_index_at_long_wavelengths": 2.92, "electronic_permittivity": 8.5, "refractive_index_at_589_nm": 2.02, "refractive_index_at_589_nm_by_polarisation": {"at 21° from b": 1.96, "at 38° from a": 1.95, "at 25° from c": 2.56}, "birefringence_at_long_wavelengths": 1.11, "birefringence_at_589_nm": 0.61, "abbe_number": null, "onset_of_direct_absorption_at_1_per_μm_eV": 1.58, "onset_above_band_gap_eV": 0.01, "onset_of_direct_absorption_at_10_per_μm_eV": 1.61, "direct_absorption_at_589_nm_per_μm": 45, "efficiency_of_an_ideal_solar_cell_0.5_μm_thick_by_direct_absorption_percent": 30.5}, "structure": {"cell": {"a": 10.984, "b": 6.149, "c": 5.197, "beta": 110.42}, "sites": [["Ca", "4i", 0.2751, 0, 0.8369], ["Rh", "2a", 0, 0, 0], ["Rh", "4h", 0, 0.2564, 0.5], ["O", "4i", 0.0999, 0, 0.4137], ["O", "4i", 0.3992, 0, 0.5564], ["O", "8j", 0.1052, 0.2226, 0.8966]], "relaxed_in": "r²SCAN", "starting_structure": "a calculated one from the Alexandria database"}, "ground_state": {"method": "r²SCAN", "program": "dft", "energy_above_hull_meV_per_atom": 17, "magnetic_order": "antiferromagnetic"}, "notes_on_the_results": {"notes": ["Every transition is moved up by 1.20 eV, which makes the least direct gap 1.58 eV, as in HSE06. That is also its band gap, to within 0.02 eV.", "The transition across r²SCAN's least direct gap is weak: its Kane energy 2|p|²/m is 0.06 eV, as a mean over polarisations. No transition at that point up to 3.0 eV higher has a mean Kane energy of 1 eV. But absorption is strong just above that gap, so the transition across the least direct gap doesn't describe the edge.", "The polarisations' onsets lie close together: their spread, from where one reaches 1 per μm to where all do, is 0.06 eV.", "Up to 9 eV, the mean ε₂, smoothed by 0.1 eV, has peaks of 16 at 1.8 eV, 4.5 at 4.8 eV, 8.0 at 6.9 eV and 5.6 at 8.0 eV.", "Light of 589 nm lies above the direct gap, so the index there is the real part of a complex one, which we haven't tested and which can change fast with the wavelength. The mean index doesn't rise from 656 nm to 486, where it is 3.43 and 1.22, so it has no Abbe number.", "Sunlight (AM1.5G) offers 26.4 mA/cm² above the band gap of 1.57 eV, of which a film 500 nm thick on a mirror, with no reflection at its front, absorbs 25.9. With only the radiative loss of a perfect absorber with that gap, a film's efficiency would be 30.5%. That is as uncertain as the absorption near the edge.", "The shift exceeds the gap that it corrects, so the strength of the absorption near the edge is uncertain. Where that absorption is strong, the index is uncertain too, even at long wavelengths. In a magnet one shift for all transitions is crude, and those within an ion's own shell, which colour many such crystals, are missing. Its magnetic order, with its orbitals, has less symmetry than the given structure, and so adds to any difference between polarisations. Domains, or warmth, would average that part out.", "HSE06 can hold up moments and open a false gap in a compound of a 4d or 5d metal that is really a metal, as many ruthenates and molybdates are.", "The remaining notes are on the crystal's structure and ground state.", "In its magnetic order, a distortion strains the crystal by up to 0.3% and shifts atoms by up to 0.01 Å, which is averaged out in the structure that is given.", "Without a U, the gap in r²SCAN of a compound with moments on an open d shell can be several times too narrow.", "The ground state leaves out spin–orbit coupling, which is strong on Rh, and can change or remove the moments, and with them the order and any gap."]}, "run_times": {"this_property": ["HSE06 single point with band energies (26 atoms, 24 k-points, bands at 8 k-points, spin-polarised): 80 s on 16 vCPUs (AMD EPYC).", "r²SCAN single point with independent-particle optics (26 atoms, 256 k-points, 64-point k-mesh for the optics, 242 bands, k·p interpolation between the k-points, spin-polarised): 2.7 min on 16 vCPUs (AMD EPYC).", "r²SCAN single point with independent-particle optics (26 atoms, 256 k-points, 1 k-point for the optics, 80 empty bands, spin-polarised): 1.7 min on 16 vCPUs (AMD EPYC).", "Together these used 92 vCPU-minutes."]}}